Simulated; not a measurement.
{"formula": "NiPt3Cu4", "space_group": "Immm", "property": "electric field gradients and quadrupole couplings", "method": {"name": "r²SCAN", "program": "our DFT code", "known_error": "These runs use our DFT code's usual PAW data, as the ground state did."}, "notes": ["The gradients are for atoms at rest. Vzz is the tensor's principal value of largest size. A coupling is the size of eQVzz/h, for the isotope's tabulated quadrupole moment Q (Stone, IAEA, INDC(NDS)-0833, 2021). A site's number counts its element's sites in the structure's order.", "Spin–orbit coupling is left out, which can move the gradients at and beside Pt. In our tests it moved some heavy elements' by next to nothing, and Bi's in Bi₂Se₃ by over half.", "At Ni, Cu1 and Cu2, a coarser mesh of k-points may change the gradient by up to a quarter, or by 0.04 × 10²¹ V/m² where it is small.", "The gradients are those of the magnetic state, whose order, uneven filling of the orbitals or slight distortion can give a site a gradient or an asymmetry that the structure's symmetry forbids. Where it makes a site's atoms differ, the largest is given. An NQR line leaves out the hyperfine field of that order, which would split it.", "The remaining notes are on the crystal's structure and ground state.", "r²SCAN can give a metal moments that are too large, or that the real one lacks, and can choose the wrong order."], "caution": "Some of these results are doubtful; see the notes after them.", "structure": {"cell": {"a": 3.638, "b": 3.802, "c": 14.971}, "sites": [["Ni", "2a", 0, 0, 0], ["Pt", "2c", 0.5, 0.5, 0], ["Pt", "4j", 0.5, 0, 0.1291], ["Cu", "4i", 0, 0, 0.2508], ["Cu", "4j", 0.5, 0, 0.37]], "relaxed_in": "r²SCAN", "starting_structure": "a calculated one from the Alexandria database"}, "values": {"sites": {"Ni": {"Vzz_1e21_V_per_m2": -5.43, "asymmetry": 0.13, "isotope": "61Ni", "quadrupole_coupling_size_MHz": 21.3, "highest_NQR_line_MHz": 10.7}, "Pt1": {"Vzz_1e21_V_per_m2": 10.2, "asymmetry": 0.95, "Vzz_axis": "along a"}, "Pt2": {"Vzz_1e21_V_per_m2": -4.08, "asymmetry": 0.04, "Vzz_axis": "along b"}, "Cu1": {"Vzz_1e21_V_per_m2": 0.64, "asymmetry": 0.27, "isotope": "63Cu", "quadrupole_coupling_size_MHz": 3.43, "highest_NQR_line_MHz": 1.74}, "Cu2": {"Vzz_1e21_V_per_m2": 2.28, "asymmetry": 0.36, "isotope": "63Cu", "quadrupole_coupling_size_MHz": 12.1, "highest_NQR_line_MHz": 6.19}}}, "ground_state": {"method": "r²SCAN", "program": "our DFT code", "energy_above_hull_meV_per_atom": 31, "magnetic_order": "antiferromagnetic", "kind_of_order_is_decided_in_this_method": false}, "notes_on_the_results": {"notes": ["By Löwdin's projections in our DFT code, Pt1's d orbitals hold 9.11 electrons, and dxy + dx²−y² − (dxz + dyz)/2 − dz² is −0.09, with z along the axis of Vzz; Pt2's d orbitals hold 9.20 electrons, and dxy + dx²−y² − (dxz + dyz)/2 − dz² is +0.03, with z along the axis of Vzz. These counts move charge from anions to cations, so they compare only between sites with like neighbours, and to about 0.03 electron. A positive imbalance makes Vzz more positive, but uneven p orbitals, which aren't counted, often outweigh it.", "The gradient at Pt1 and Pt2 is what is left of large parts that cancel.", "The gradient at Ni is less sure than the known error says. In our repeats of gradients over 0.3 × 10²¹ V/m² that passed our other checks, our DFT code's and VASP's sizes differed by over a quarter at 17 of 48 sites of Ni, against 4% of the sites of most other elements.", "We haven't compared a gradient at Pt1 and Pt2 with measurement, so the known error doesn't cover it.", "Where the asymmetry is near 1, Vzz's sign and axis say little.", "The remaining notes are on the crystal's structure and ground state.", "The magnetic order is undecided, since the lowest states are too close to rank with confidence.", "In its magnetic order, a distortion shifts atoms by up to 0.01 Å, which is averaged out in the structure that is given."]}, "run_times": {"this_property": ["Our DFT code, r²SCAN single point with electric field gradients (16 atoms, 972 k-points, spin-polarised): 3.9 min on 16 vCPUs (Intel Xeon).", "Our DFT code, r²SCAN single point with electric field gradients on a coarser k-mesh as a check (16 atoms, 525 k-points, spin-polarised): 3.1 min on 16 vCPUs (Intel Xeon).", "Our DFT code, r²SCAN single point (16 atoms, 588 k-points, spin-polarised): 2.4 min on 16 vCPUs (AMD EPYC).", "Together these used 2.5 vCPU-hours."]}}